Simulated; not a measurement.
{"formula": "Mg16VAl12", "space_group": "R3m", "property": "orbital make-up of the electronic states", "method": {"name": "r²SCAN, with Löwdin's projections of the states", "program": "our DFT code", "known_error": "In our tests on 61 crystals, our DFT code and VASP agreed within 0.05 eV on a centre and 1 point on a share nine times in ten, but another choice of orbitals often changes a share by 10 to 60% of itself, and typically moves a centre by 0.1 eV, or by 0.3 for an early metal's d and 0.7 for a metal's p."}, "notes": ["Our DFT code projects the states on free atoms' orbitals, made orthogonal by Löwdin's method, and our own script averages over energy, so counts and shares are approximate.", "A shell's centre is the mean energy of the middle 80% of its filled states, over all its element's atoms, and its marks are the means around their 10% and 90% points. Its count includes its share of the bonds, so a formally empty shell has one too.", "Energies are from the Fermi level, and states are counted down to −17 eV. A shell may have gaps between its marks, so its centre is a mean and needn't be a level. Weight in a distant band can pull a mark far out, and the centre too.", "Densities of states are of both spins, and are converged to about 5%, except beside narrow peaks and in dips. Those at the Fermi level are averaged over about 0.1 eV, so beside a steep edge they take in its tail.", "The remaining notes are on the crystal's structure and ground state.", "r²SCAN can give a metal moments that are too large, or that the real one lacks, and can choose the wrong order."], "caution": "Some of these results are doubtful; see the notes after them.", "values": {"filled_shells": {"V 3d": {"electrons_per_atom": 4.0, "centre_eV": -1.22, "lower_mark_eV": -3.1, "upper_mark_eV": -0.3}, "Al 3p": {"electrons_per_atom": 3.0, "centre_eV": -3.22, "lower_mark_eV": -6.5, "upper_mark_eV": -0.8}}, "states_at_the_fermi_level_per_eV_per_atom": 0.33, "mean_states_per_eV_per_atom_in_ranges_from_the_fermi_level": {"−1.5 to 0 eV": 0.39, "−0.3 to 0 eV": 0.35, "0 to 0.3 eV": 0.34, "0 to 1.5 eV": 0.43}, "shares_at_the_fermi_level_percent": {"Al 3p": 36, "V 3d": 10, "the rest": 54}, "states_at_the_fermi_level_per_eV_per_atom_of_its_element": {"V 3d": 1.0, "Al 3p": 0.28}}, "structure": {"cell": {"a": 14.616, "c": 9.14}, "sites": [["Mg", "3a", 0, 0, 0], ["Mg", "9b", 0.1004, 0.8996, 0.4965], ["Mg", "9b", 0.1166, 0.8834, 0.8893], ["Mg", "9b", 0.2015, 0.7985, 0.1194], ["Mg", "18c", 0.0386, 0.3605, 0.3647], ["V", "3a", 0, 0, 0.312], ["Al", "9b", 0.209, 0.791, 0.6079], ["Al", "9b", 0.2709, 0.7291, 0.3716], ["Al", "18c", 0.0011, 0.1824, 0.1879]], "relaxed_in": "r²SCAN", "starting_structure": "a calculated one from the Alexandria database"}, "ground_state": {"method": "r²SCAN", "program": "our DFT code", "energy_above_hull_meV_per_atom": 59, "magnetic_order": "antiferromagnetic"}, "notes_on_the_results": {"notes": ["Within 1.5 eV of the Fermi level the density of states, per eV and atom and averaged over about 0.1 eV, is highest (0.47) at +0.85 eV. Within 1.5 eV of the Fermi level it is lowest (0.33) at the Fermi level.", "The rest of the states lies in shells that aren't named, such as most elements' outer s, or in no orbital, as between the atoms. At the Fermi level it is so large that the named shells are a poor description. Most metals' empty p shells aren't projected on, so their neighbours' counts and shares take in part of that weight."]}, "run_times": {"this_property": ["Our DFT code, r²SCAN single point with density of states (58 atoms, 75 k-points, 320-point k-mesh for the density of states, spin-polarised): 11 min on 16 vCPUs (AMD EPYC)."]}}